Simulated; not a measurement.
{"formula": "NaFeO2", "space_group": "Pna2_1", "property": "relaxed structure and ground state", "method": {"name": "RPBE", "program": "dft", "in_general": "The crystal is relaxed with density functional theory in a plane-wave PAW code, using RPBE, a GGA functional, with spin. DFT starts from a learned potential's guess (PET-MAD or PET-OMat) where that lies near the starting structure, and from the starting structure too where the guess goes far. A few collinear magnetic orders are tried wherever a moment survives, and the relaxation keeps the starting symmetry unless such an order lowers it. All this is at 0 K, for perfectly ordered crystals, without zero-point energy, spin–orbit coupling, a Hubbard U or long-range dispersion forces."}, "values": {"volume_Å3_per_atom": 14.45, "density_g_per_cm3": 3.19, "formation_energy_eV_per_atom": -1.453, "band_gap_eV": 1.72, "least_direct_gap_eV": 1.72, "magnetic_order": "antiferromagnetic", "net_spin_moment_μB_per_formula_unit": 0.0, "largest_atomic_spin_moment_μB": 3.31}, "structure": {"cell": {"a": 5.811, "b": 7.181, "c": 5.539}, "sites": [["Na", "4a", 0.0829, 0.1223, 0], ["Fe", "4a", 0.0668, 0.6272, 0.0121], ["O", "4a", 0.0402, 0.5841, 0.3458], ["O", "4a", 0.1198, 0.165, 0.4343]], "relaxed_in": "RPBE", "starting_structure": "a measured one from the Crystallography Open Database", "before_relaxation": {"space_group": "Pna2_1", "cell": {"a": 5.672, "b": 7.136, "c": 5.377}, "sites": [["Na", "4a", 0.084, 0.151, 0], ["Fe", "4a", 0.062, 0.63, 0.011], ["O", "4a", 0.043, 0.584, 0.35], ["O", "4a", 0.12, 0.153, 0.438]]}}, "measured": ["Measured at an unlisted temperature: a = 5.672 Å, b = 7.136 Å and c = 5.377 Å (Bertaut et al., Journal de physique, 1964; COD 1008191). The relaxed volume is 6.2% larger. In the measured cell, the relaxed fractional coordinates put every atom within 0.21 Å of its measured place."], "notes_on_the_results": {"notes": ["Relaxed NaFeO₂: space group Pna2_1, 16 atoms in the primitive cell, 14.45 Å³ per atom, 3.19 g/cm³", "Neighbours: Na has 5 O (4 at 2.37 to 2.43 and 1 at 3.16 Å) [1 more O at 3.60 Å]. Fe has 4 O (2 at 1.88 and 2 at 1.89 Å) [FeO₄ tetrahedron]. O1 has 2 Fe at 1.88 Å (130° apart) and 2 Na at 2.37 and 2.39 Å. O2 has 2 Fe at 1.89 Å (128° apart) and 3 Na (1 at 2.40, 1 at 2.43 and 1 at 3.16 Å). The shortest Na–Fe distance is 3.33 Å, Fe–Fe 3.40 Å and Na–Na 3.42 Å.", "DFT ends in this structure both from the starting structure and from a learned potential's guess.", "Formation energy: −1.453 eV per atom, from bcc Na (space group Im-3m), ferromagnetic bcc Fe (space group Im-3m) and O₂ molecules.", "Magnetism: antiferromagnetic, with no net moment. Spins are opposed in all of the Fe–Fe pairs at 3.40 Å. The spins form alternating (010) layers, 1.8 Å apart. The moments within atomic spheres, whose radii are about 0.4 of each atom's shortest bond and so grow with it, are Fe ±3.31 μB.", "This is the lowest state found from 14 collinear starts. On the structure relaxed from parallel spins, rougher runs with fewer k-points give the states these energies in meV per Fe, by the share of Fe–Fe pairs that are opposed: this order (all at 3.42 Å, all at 3.44 Å and all at 6.23 Å), −493; all at 3.42 Å, half at 3.44 Å and half at 6.23 Å, −387; half at 3.42 Å, all at 3.44 Å and none at 6.23 Å, −380; half at 3.42 Å, all at 3.44 Å and all at 6.23 Å, −380; parallel, 0. With each relaxed and with the full k-points, this state lies 540 meV per Fe below parallel spins. The list leaves out further states, from −273 up.", "Band gap (RPBE): 1.72 eV, direct, at the zone-boundary point k = (0.5, 0.5, 0.5). The valence bands are as high at the zone-boundary point k = (0, 0.5, 0.5), to within 0.01 eV. Here k is in the reciprocal axes of the conventional cell."]}, "run_times": {"this_calculation": ["RPBE single point, 15 runs: from 5 s (16 atoms, 54 k-points, light settings) to 32 s (16 atoms, 192 k-points, spin-polarised) on 4 vCPUs (AMD EPYC), summing to 3.6 min.", "RPBE single point, 7 runs (spin-polarised): from 8 s (32 atoms, 36 k-points, light settings) to 15 s (32 atoms, 32 k-points, light settings) on 16 vCPUs, summing to 75 s.", "RPBE relaxation, 2 runs (16 atoms, spin-polarised, 6 steps): 7 s (36 k-points) and 13 s (96 k-points) on 16 vCPUs (AMD EPYC).", "RPBE relaxation (16 atoms, 48 k-points, spin-polarised, 5 steps): 18 s on 4 vCPUs (AMD EPYC).", "RPBE single point with band energies, 2 runs (16 atoms, 160 k-points, spin-polarised): 12 s (bands at 40 k-points) and 17 s (bands at 103 k-points) on 16 vCPUs (AMD EPYC).", "Together these used 49 vCPU-minutes."]}}